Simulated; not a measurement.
{"formula": "La3MgPd2", "space_group": "P4/mmm", "property": "relaxed structure and formation energy", "method": {"name": "r²SCAN", "program": "dft", "known_error": "On alloys and other crystals with few anions or none in our tests, it missed measured formation enthalpies by 0.05 eV per atom and volumes by 1.5% on average. Its competing phases and elements may have used any of our builds. Put on one zero, their energies agreed within 0.13 meV per atom in nine of ten, but about one magnetic run in fifty ended in another state."}, "notes": ["A learned potential took the relaxation's first steps, and DFT finished it. No distortion of lower symmetry was looked for, except any that an order of spins or orbitals brings, so the crystal may be unstable against one.", "The hull is built from a list of measured and predicted phases of these elements, in the same method. Most of those were relaxed by a learned potential and then loosely by DFT, which in a few left the potential's cell as it was.", "In our tests the cohesive energies of 22 transition metals missed by 0.4 eV per atom on average, and a compound carries its elements' errors in proportion.", "The states at the Fermi level are averaged over about 0.1 eV.", "A label such as La1 counts that element's sites, in the structure's order.", "The formation energy is relative to double hcp La, hcp Mg and fcc Pd (ferromagnetic in r²SCAN, unlike the real metal; the moments lower that metal by about 10 meV per Pd atom).", "Our list of phases has no other structure of this formula, so none was compared."], "values": {"formation_energy_eV_per_atom": -0.533, "energy_above_hull_meV_per_atom": 90, "cohesive_energy_eV_per_atom": 4.15, "band_gap_eV": 0.0, "states_at_fermi_level_per_eV_per_atom": 0.85, "unenhanced_sommerfeld_coefficient_mJ_per_K2_per_mol_of_atoms": 2.01, "density_g_per_cm3": 6.68, "volume_Å3_per_atom": 27.08, "magnetic_order": "none", "dimensions_of_bonding": 3, "is_polar": false, "nearest_neighbours_Å": {"La–Pd": 3.12, "La–Mg": 3.51}, "neighbours": {"La1": "8 Pd at 3.23 Å and 6 La (2 at 3.54 and 4 at 3.73 Å)", "La2": "4 Pd at 3.12 Å, 4 Mg at 3.51 Å and 5 La (1 at 3.54 and 4 at 3.73 Å)", "Mg": "8 La at 3.51 Å", "Pd": "8 La (4 at 3.12 and 4 at 3.23 Å) [cube]"}, "shortest_distances_of_other_pairs_Å": {"Mg–Mg": 3.73, "Pd–Pd": 3.73, "Mg–Pd": 3.98}, "lowest_mixture_of_other_formulas": [{"formula": "La7Pd3", "space_group": "P6_3mc", "share_of_atoms": 0.417, "formation_energy_eV_per_atom": -0.534, "structure_is_from": "the Materials Project"}, {"formula": "LaMgPd", "space_group": "P-62m", "share_of_atoms": 0.375, "formation_energy_eV_per_atom": -0.659, "structure_is_from": "the Materials Project"}, {"formula": "La2MgPd2", "space_group": "P4/mbm", "share_of_atoms": 0.208, "formation_energy_eV_per_atom": -0.737, "structure_is_by_analogy": true}], "energy_above_that_mixture_meV_per_atom": 90}, "structure": {"cell": {"a": 3.726, "c": 11.706}, "sites": [["La", "1a", 0, 0, 0], ["La", "2g", 0, 0, 0.3025], ["Mg", "1d", 0.5, 0.5, 0.5], ["Pd", "2h", 0.5, 0.5, 0.1598]], "relaxed_in": "r²SCAN", "before_relaxation": {"source": "a calculated one from the Alexandria database", "space_group": "P4/mmm", "cell": {"a": 3.754, "c": 11.496}, "sites": [["La", "1a", 0, 0, 0], ["La", "2g", 0, 0, 0.3064], ["Mg", "1d", 0.5, 0.5, 0.5], ["Pd", "2h", 0.5, 0.5, 0.1628]]}}, "notes_on_the_results": {"notes": ["No lower state came from starting with parallel or opposed spins."]}, "run_times": {"relaxation_and_ground_state": ["The learned potential PET-MAD, first guess at the structure, which DFT may not use (6 atoms): 12 s on 4 vCPUs (Intel Xeon).", "r²SCAN single point, 12 runs: from 6 s (6 atoms, 256 k-points, light settings) to 24 s (12 atoms, 98 k-points, spin-polarised, light settings) on 4 vCPUs, summing to 2.6 min.", "r²SCAN single point (12 atoms, 128 k-points, spin-polarised, light settings): 14 s on 16 vCPUs (AMD EPYC).", "r²SCAN relaxation (6 atoms, 256 k-points, 5 steps): 15 s on 4 vCPUs (Intel Xeon).", "r²SCAN single point with band energies (6 atoms, 288 k-points, bands at 149 k-points): 16 s on 4 vCPUs (AMD EPYC).", "Together these used 17 vCPU-minutes."]}}